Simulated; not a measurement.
{"formula": "Mg2Rh3In", "space_group": "Cmmm", "property": "plasma frequency and Fermi velocity", "method": {"name": "r²SCAN", "program": "The DFT code and BoltzTraP2 26.3.1", "known_error": "In our tests on 28 metals, its plasma frequencies missed the measured ones by 13% in the median and were mostly too high, most of all in the magnets Fe and FeSn, at 1.7 and 2.6 times the measured."}, "notes": ["BoltzTraP2 interpolated the bands from 360 irreducible k-points. The sums over the Fermi surface are at 300 K, without spin–orbit coupling. The plasma frequency is Drude's, unscreened. All electrons are taken to have one mean free path λ, which isn't calculated. Correlations that make electrons heavier are left out."], "structure": {"cell": {"a": 4.415, "b": 13.245, "c": 3.147}, "sites": [["Mg", "4i", 0, 0.3321, 0], ["Rh", "2c", 0.5, 0, 0.5], ["Rh", "4j", 0, 0.1681, 0.5], ["In", "2a", 0, 0, 0]], "relaxed_in": "r²SCAN", "starting_structure": "a calculated one from the Alexandria database"}, "values": {"plasma_frequency_eV": 5.85, "rms_fermi_velocity_1e5_m_per_s": 7.31, "resistivity_times_mean_free_path_1e-16_ohm_m2": 10.8, "lowest_plasma_frequency_eV": 5.63, "highest_plasma_frequency_eV": 6.0, "resistivity_times_mean_free_path_along_best_axis_1e-16_ohm_m2": 9.8, "resistivity_times_mean_free_path_along_worst_axis_1e-16_ohm_m2": 11.7}, "ground_state": {"method": "r²SCAN", "program": "dft", "energy_above_hull_meV_per_atom": 9, "magnetic_order": "none"}, "notes_on_the_results": {"notes": ["The plasma frequency is 6.00 eV along c, 5.91 along b and 5.63 along a, with a root mean square of 5.85. On their own k-mesh, these sums have 0.38 states per eV and atom at the Fermi level.", "The resistivity times λ is 9.80 × 10⁻¹⁶ Ω m² along c, 11.1 along b and 11.7 along a, with a harmonic mean of 10.8."]}, "run_times": {"this_property": ["r²SCAN single point with band energies, 2 runs (6 atoms, 486 k-points): 19 s (bands at 149 k-points) and 20 s (bands at 320 k-points) on 4 vCPUs (AMD EPYC).", "r²SCAN single point with band energies (6 atoms, 486 k-points, bands at 360 k-points): 11 s on 16 vCPUs (AMD EPYC).", "BoltzTraP2, band interpolation and Boltzmann transport, 2 runs (6 atoms, 5 bands): 8 s (149 irreducible k-points) and 11 s (360 irreducible k-points) on 4 vCPUs (AMD EPYC).", "Together these used 6.8 vCPU-minutes."]}}